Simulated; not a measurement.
{"formula": "KLuTe2", "space_group": "P6_3/mmc", "property": "effective masses", "method": {"name": "r²SCAN+rVV10 without spin–orbit coupling or phonons, as the bare bands' conductivity masses, averaged over each edge's carriers at 300 K", "program": "The DFT code and BoltzTraP2 26.3.1", "known_error": "In our tests against HSE06 with spin–orbit coupling, r²SCAN's mean masses were 8% off for the electrons of 12 semiconductors and 13% off for the holes of nine, which were mostly too light."}, "notes": ["A carrier's mass is the harmonic mean over directions.", "The distance to the next band is the least at one k-point, among the states within 0.1 eV of the edge.", "Spin–orbit coupling on its heavy atoms can change the masses markedly.", "Spin–orbit coupling splits a degenerate valence top, and can make the holes' density-of-states mass lighter.", "The remaining notes are on the crystal's structure and ground state.", "The gap in r²SCAN+rVV10 is typically 20 to 30% too narrow, by our tests.", "With spin–orbit coupling a gap in r²SCAN+rVV10 is usually too narrow, so it needn't be nearer the real one than the gap without."], "structure": {"cell": {"a": 4.374, "c": 16.318}, "sites": [["K", "2c", "1/3", "2/3", 0.25], ["Lu", "2a", 0, 0, 0], ["Te", "4f", "1/3", "2/3", 0.6033]], "relaxed_in": "r²SCAN+rVV10", "starting_structure": "a calculated one from the Alexandria database"}, "values": {"electron_mass_mₑ": 0.47, "electron_masses_by_direction_mₑ": {"in the ab plane": 0.41, "along c": 0.67}, "electron_density_of_states_mass_mₑ": 1.3, "effective_density_of_conduction_states_at_300_K_per_cm3": 3.7e+19, "conduction_bottom_at": "M", "distance_to_the_next_conduction_band_eV": 0.18, "hole_mass_mₑ": 0.56, "hole_masses_by_direction_mₑ": {"in the ab plane": 0.38, "along c": 9.6}, "hole_density_of_states_mass_mₑ": 1.5, "effective_density_of_valence_states_at_300_K_per_cm3": 4.4e+19, "valence_top_at": "Γ", "distance_to_the_next_valence_band_eV": 0.0}, "ground_state": {"method": "r²SCAN+rVV10", "program": "dft", "energy_above_hull_meV_per_atom": 8, "magnetic_order": "none"}, "notes_on_the_results": {"notes": ["Two bands meet at the valence top, to within 5 meV.", "The remaining notes are on the crystal's structure and ground state.", "The crystal lies 8 meV per atom above another structure of this formula, one built by analogy with a form of KErTe₂, in space group R-3m."]}, "run_times": {"this_property": ["r²SCAN+rVV10 single point with band energies (8 atoms, 54 k-points, bands at 28 k-points): 27 s on 4 vCPUs (Intel Xeon).", "r²SCAN+rVV10 single point with band energies, 5 runs (8 atoms, 54 k-points): from 6 s (bands at 103 k-points) to 21 s (bands at 320 k-points) on 16 vCPUs, summing to 66 s.", "BoltzTraP2, band interpolation and Boltzmann transport (8 atoms, 7 bands, 395 irreducible k-points): 24 s on 4 vCPUs (AMD EPYC).", "Together these used 21 vCPU-minutes."]}}